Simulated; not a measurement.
{"formula": "Rb2SiS3", "space_group": "C2/m", "property": "electronic permittivity and Born charges", "method": {"name": "HSE06 perturbation theory, with the ions held, on the structure from r²SCAN+rVV10", "program": "dft", "known_error": "In our tests of HSE06 on 19 crystals without moments, the electronic permittivity was typically 2% from the measured one, and at worst 35% too low."}, "notes": ["The indices and the reflectance, at normal incidence, hold well below the gap and above the vibrations, and the polarisability is by Clausius and Mossotti's relation. A single permittivity is a mean over directions, and the single index and the reflectance follow from the mean electronic permittivity. The principal indices are listed lowest first, and the birefringence is their spread.", "Tensors have x along a and y in the plane of a and b, and a Born tensor is that of the atom at its site's listed position, with a row for each direction of the field. An element's sites are numbered in the structure's order.", "The structure's stability wasn't tested in HSE06.", "The remaining notes are on the crystal's structure and ground state.", "The gap in r²SCAN+rVV10 is typically 20 to 30% too narrow, by our tests."], "caution": "Some of these results are doubtful; see the notes after them.", "structure": {"cell": {"a": 13.145, "b": 6.821, "c": 9.48, "beta": 124.97}, "sites": [["Rb", "4i", 0.0809, 0, 0.3615], ["Rb", "4i", 0.303, 0, 0.1868], ["Si", "4i", 0.3844, 0, 0.8207], ["S", "4g", 0, 0.2627, 0], ["S", "4i", 0.2106, 0, 0.7773], ["S", "4i", 0.389, 0, 0.6059]], "relaxed_in": "r²SCAN+rVV10", "starting_structure": "a measured one from the Crystallography Open Database"}, "values": {"electronic_permittivity": 3.25, "refractive_index": 1.8, "principal_refractive_indices": [1.741, 1.804, 1.859], "birefringence": 0.118, "reflectance_below_the_gap": 0.082, "electronic_polarisability_Å3_per_formula_unit": 17.8, "electronic_permittivity_tensor": [[3.28, 0, 0.07], [0, 3.03, 0], [0.07, 0, 3.43]], "born_charges_e": [{"site": "Rb1", "mean": 1.25, "tensor": [[1.12, 0, 0.22], [0, 1.29, 0], [0.15, 0, 1.32]]}, {"site": "Rb2", "mean": 1.25, "tensor": [[1.29, 0, -0.13], [0, 1.23, 0], [-0.08, 0, 1.21]]}, {"site": "Si", "mean": 2.37, "tensor": [[2.66, 0, 0.19], [0, 1.29, 0], [0.19, 0, 3.17]]}, {"site": "S1", "mean": -1.57, "tensor": [[-1.02, 0, -0.47], [0, -1.65, 0], [-0.46, 0, -2.04]]}, {"site": "S2", "mean": -1.66, "tensor": [[-2.48, 0, -0.19], [0, -1.08, 0], [-0.36, 0, -1.42]]}, {"site": "S3", "mean": -1.63, "tensor": [[-1.58, 0, 0.39], [0, -1.08, 0], [0.56, 0, -2.24]]}]}, "ground_state": {"method": "r²SCAN+rVV10", "program": "dft", "energy_above_hull_meV_per_atom": 0, "magnetic_order": "none"}, "notes_on_the_results": {"notes": ["Those differ slightly, which adds to the error of any difference between the runs, and can by itself fail a check.", "The field's k-mesh was a little too coarse. So HSE06's response is corrected by two thirds of the change that r²SCAN shows from that mesh to a converged one, since HSE06's electronic permittivity changed by about that share in our tests. Uncorrected, the mean electronic permittivity is 3.22."]}, "run_times": {"this_property": ["HSE06 single point (12 atoms, 12 k-points): 10 s on 16 vCPUs (AMD EPYC).", "HSE06 DFPT permittivity and Born charges with their ground state (12 atoms, 12 k-points): 11 min on 16 vCPUs (AMD EPYC).", "r²SCAN DFPT permittivity and Born charges with their ground state (12 atoms, 12 k-points): 30 s on 16 vCPUs (AMD EPYC).", "r²SCAN DFPT permittivity and Born charges with their ground state (12 atoms, 36 k-points, further k-points of its own for the field's response): 19 s on 16 vCPUs (AMD EPYC).", "Together these used 3.3 vCPU-hours."]}}